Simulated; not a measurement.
{"formula": "MgZrPt2", "space_group": "Fm-3m", "property": "orbital make-up of the electronic states", "method": {"name": "r²SCAN, with Löwdin's projections of the states", "program": "our DFT code", "known_error": "In our tests on 61 crystals, our DFT code and VASP agreed within 0.05 eV on a centre and 1 point on a share nine times in ten, but another choice of orbitals often changes a share by 10 to 60% of itself, and typically moves a centre by 0.1 eV, or by 0.3 for an early metal's d and 0.7 for a metal's p."}, "notes": ["Our DFT code projects the states on free atoms' orbitals, made orthogonal by Löwdin's method, and our own script averages over energy, so counts and shares are approximate.", "A shell's centre is the mean energy of the middle 80% of its filled states, over all its element's atoms, and its marks are the means around their 10% and 90% points. Its count includes its share of the bonds, so a formally empty shell has one too.", "Energies are from the Fermi level, and states are counted down to −12 eV, or −17 for Zr 4d. A shell may have gaps between its marks, so its centre is a mean and needn't be a level. Weight in a distant band can pull a mark far out, and the centre too.", "Densities of states are of both spins, and are converged to about 5%, except beside narrow peaks and in dips. Those at the Fermi level are averaged over about 0.1 eV, so beside a steep edge they take in its tail.", "The rest of the states lies in shells that aren't named, such as most elements' outer s, or in no orbital, as between the atoms. Most metals' empty p shells aren't projected on, so their neighbours' counts and shares take in part of that weight.", "These states are calculated without spin–orbit coupling, which would split Pt 5d."], "structure": {"cell": {"a": 6.518}, "sites": [["Mg", "4a", 0, 0, 0], ["Zr", "4b", 0.5, 0.5, 0.5], ["Pt", "8c", 0.25, 0.25, 0.25]], "relaxed_in": "r²SCAN", "starting_structure": "a calculated one from the Alexandria database"}, "values": {"filled_shells": {"Zr 4d": {"electrons_per_atom": 3.1, "centre_eV": -3.32, "lower_mark_eV": -5.6, "upper_mark_eV": -0.4}, "Pt 5d": {"electrons_per_atom": 9.1, "centre_eV": -3.73, "lower_mark_eV": -5.1, "upper_mark_eV": -2.1}}, "states_at_the_fermi_level_per_eV_per_atom": 0.5, "mean_states_per_eV_per_atom_in_ranges_from_the_fermi_level": {"−1.5 to 0 eV": 0.43, "−0.3 to 0 eV": 0.5, "0 to 0.3 eV": 0.49, "0 to 1.5 eV": 0.49}, "shares_at_the_fermi_level_percent": {"Zr 4d": 39, "Pt 5d": 30, "the rest": 30}, "states_at_the_fermi_level_per_eV_per_atom_of_its_element": {"Zr 4d": 0.78, "Pt 5d": 0.3}}, "ground_state": {"method": "r²SCAN", "program": "our DFT code", "energy_above_hull_meV_per_atom": 26, "magnetic_order": "none"}, "notes_on_the_results": {"notes": ["Within 1.5 eV of the Fermi level the density of states, per eV and atom and averaged over about 0.1 eV, is highest (0.67) at −0.80 eV. Within 1.5 eV of the Fermi level it is lowest (0.21) at −1.10 eV.", "The remaining notes are on the crystal's structure and ground state.", "The crystal's relaxation began in space group Pmmn with 8 atoms in the primitive cell, and ended within 0.03 Å of the higher symmetry of space group Fm-3m."]}, "run_times": {"this_property": ["Our DFT code, r²SCAN single point with density of states (4 atoms, 10×10×10 k-mesh, 18×18×18 k-mesh for the density of states): 21 s on 4 vCPUs (Intel Xeon)."]}}